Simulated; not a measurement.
{"formula": "CsNbB2O6", "space_group": "Pmn2_1", "property": "point defect", "of": {"defect": "Cs vacancy"}, "method": {"name": "r²SCAN supercell at one k-point, searched from several starting structures in PBEsol, corrected for its size, and set against HSE06's band edges", "program": "VASP 6.6.1, with our DFT code for the band edges and the permittivity, and pydefect 0.10.1 for the correction", "known_error": "This sort of defect wasn't checked systematically, but donors' levels deeper than 0.1 eV were 0.4 eV from measured ones on average, and anion vacancies' 0.6 eV, and localised holes were up to 0.8 eV too deep; formation energies were 0.5 eV off for Schottky and Frenkel pairs, nearly all in halides, and a like calculation of neutral oxygen vacancies was 0.8 eV off."}, "notes": ["Charges from +1 to −1 were calculated, in a supercell of 80 atoms whose images lie 11.0 Å apart. There, at one mean-value k-point, away from Γ, VASP relaxed five defect structures with PBEsol, and then, with r²SCAN, the best at each charge that the defect held. A relaxation stops, often at its first step in the second functional, once it is predicted to gain under 4 meV more in the first or 8 meV in the second, and that gain is counted. One that runs out of steps may have up to 50 meV left. The size correction (after Kumagai and Oba) uses a static permittivity of 8.4 to 10.6 by axis.", "In such a compound of Nb, HSE06's gap may be too wide as well as too narrow, and the levels' depths err with it. The edges' error also passes into the formation energies of charged states, and of those with a shallow or localised carrier.", "The remaining notes are on the crystal's structure and ground state.", "In a wide-gap oxide of Ti, V, Nb, Ta, Mo or W, the gap in r²SCAN is typically 0 to 15% below the measured edge of absorption, by our tests."], "caution": "Some of these results are doubtful; see the notes after them.", "values": {"host_band_gap_eV": 4.82, "stable_charges": [0, -1], "further_charges_may_be_stable": true, "transition_levels": [{"charges": "0/-1", "above_valence_band_eV": 1.23, "below_conduction_band_eV": 3.59, "kind": "hole localised at the defect"}], "formation_energy_with_fermi_level_at_valence_band_top_eV": {"0": 2.12, "-1": 3.34}, "formation_energy_with_fermi_level_in_mid_gap_eV": 0.94, "growth_for_these_energies": {"favours_the_defect": "most", "chemical_potentials_from_elements_at_0_K_eV": {"Cs": -3.33}, "in_equilibrium_with": ["O₂ gas at 1000 K and 1 bar", "solid CsB₃O₅ from the Materials Project", "solid NbBO₄ from the Materials Project"]}, "opposite_growth": {"chemical_potentials_from_elements_at_0_K_eV": {"Cs": -1.15}, "in_equilibrium_with": ["solid NbB from the Materials Project", "solid Cs₂B₄O₇ (structure by analogy)", "solid CsNbO₃ from the Materials Project"], "adds_to_formation_energy_eV": 2.18}, "unpaired_electrons": {"0": 1, "-1": 0}, "capture_of_a_carrier": {"charge_before": 0, "captures": "electron", "zero_phonon_line_eV": 3.59, "relaxation_energy_eV": 1.72, "mean_phonon_energy_meV": 80, "huang_rhys_factor": null, "classical_barrier_to_nonradiative_capture_eV": 0.5, "emission_peak_if_radiative_eV": 1.86, "emission_width_at_300_K_eV": 0.91}}, "structure": {"cell": {"a": 7.579, "b": 3.996, "c": 9.766}, "sites": [["Cs", "2a", 0, 0.0305, 0], ["Nb", "2a", 0, 0.3859, 0.3897], ["B", "4b", 0.1632, 0.5111, 0.678], ["O", "2a", 0, 0.5346, 0.7439], ["O", "2a", 0, 0.937, 0.3889], ["O", "4b", 0.1765, 0.4408, 0.5429], ["O", "4b", 0.191, 0.4346, 0.2551]], "relaxed_in": "r²SCAN", "starting_structure": "a measured one from the Crystallography Open Database"}, "ground_state": {"method": "r²SCAN", "program": "our DFT code", "energy_above_hull_meV_per_atom": 0, "magnetic_order": "none"}, "notes_on_the_results": {"notes": ["Aligned by the mean electrostatic potential, HSE06's valence-band top lies 0.74 eV below r²SCAN's, and its conduction-band bottom 0.27 eV above r²SCAN's, whose gap is 3.81 eV with the supercell's settings. Unless it is said below, a deep level stays put while those edges move, so its depth changes by that edge's shift.", "At the level (0/−1) the hole is localised on a pair of O that were 2.69 Å apart. Its energy is taken from the orbital that it empties, in the distorted cell with that orbital filled, since r²SCAN would spread it out, and moves with the valence-band top from r²SCAN to HSE06. It isn't known whether the defect can turn positive, since no starting structure put a second hole into the first one's distortion.", "At a charge of −1, its 10 nearest O (at first 3.12 to 3.74 Å away) move about 0.05 Å outwards, and its 4 nearest B (at first 3.59 to 3.77 Å away) move by under 0.05 Å on average. At a charge of 0 the defect has the localised hole. It is shared by two O, which close from 2.69 to 2.26 Å and hold 54% and 34% of its orbital.", "At a charge of 0 the defect can capture an electron from the conduction-band bottom, which frees 3.59 eV. The atoms then move, by 5.3 amu^½ Å in mass-weighted distance, and give 1.72 eV to phonons, so the emission peaks at 1.86 eV. Of that relaxation, 0.35 eV is the correction for the cell's size, mostly for the ions' polarisation beyond it. The motion and its forces are only those within the cell. By the forces that set off that motion, the phonons' mean energy is 80 meV, and so the Huang–Rhys factor is 22. That makes the band 0.87 eV wide at half its height in the cold, and 0.91 eV at 300 K. The two states' parabolas cross 0.50 eV up, which is the classical barrier to capture without light. Any error in HSE06's gap passes into these energies. Stiff modes rule the phonons' mean energy, and far softer ones the atoms' motion, so that Huang–Rhys factor can't be trusted. The electron is taken from its band's edge, though by this method it first traps itself in this crystal, by 0.27 eV, which would lower the zero-phonon line by as much. In our tests in GaN, this method's emission peaks were 0.15 to 0.9 eV too low.", "By this method a hole also traps itself in the perfect crystal, by 0.85 eV, so no more than the rest of its depth binds it to the defect.", "O₂ is taken as no richer than at 1000 K and 1 bar, and all else is at 0 K. With the Fermi level less than 1.47 eV below the conduction-band bottom its energy is below zero, so it would form until it had pushed the Fermi level back."]}, "run_times": {"this_property": ["Our DFT code, r²SCAN single point (20 atoms, 36 k-points): 16 s on 4 vCPUs (Intel Xeon).", "Our DFT code, HSE06 single point with band energies (20 atoms, 20 k-points, bands at 4 k-points): 45 s on 16 vCPUs (AMD EPYC).", "Our DFT code, r²SCAN single point with band energies (20 atoms, 72 k-points, bands at 4 k-points): 23 s on 4 vCPUs (AMD EPYC).", "Our DFT code, r²SCAN DFPT Γ-point phonons, permittivity and Born charges with their ground state (20 atoms, 36 k-points, further k-points of its own for the field's response): 57 s on 16 vCPUs (AMD EPYC).", "pydefect, finite-size charge corrections, 14 runs: 2 to 5 s each on 4 vCPUs (AMD EPYC), summing to 45 s.", "Its runs, timed or not, include those on the perfect crystal, and any on an element, but not those behind its hull of competing phases."]}}